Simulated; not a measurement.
{"formula": "ZnGeO3", "space_group": "Pnma", "property": "Bader charges", "method": {"name": "r²SCAN, with Bader's analysis of the density", "program": "our DFT code", "known_error": "In our tests on over 100 crystals, our DFT code's and VASP's mean charges of an element differed by 0.01 e in the median, and by about 0.3 e at most, in perchlorates, where our DFT code's match a calculation with all the electrons."}, "notes": ["A Bader charge is not an oxidation state: in a salt it's usually smaller, and in an alloy it also counts how the atoms share the space.", "Our own script averages the atoms' charges, and gives any maximum of the density on a bond between two like atoms of a non-metal or metalloid to those atoms.", "The remaining notes are on the crystal's structure and ground state.", "The gap in r²SCAN is typically 20 to 30% too narrow, by our tests."], "structure": {"cell": {"a": 5.073, "b": 7.314, "c": 4.992}, "sites": [["Zn", "4c", 0.0392, 0.25, 0.4952], ["Ge", "4a", 0, 0, 0], ["O", "4c", 0.4418, 0.25, 0.6141], ["O", "8d", 0.191, 0.5608, 0.6849]], "relaxed_in": "r²SCAN", "starting_structure": "a calculated one from the Materials Cloud three-dimensional crystals database, as copied in the data set Massive Atomic Diversity"}, "values": {"mean_charges_e": {"Zn": 1.38, "Ge": 2.56, "O": -1.31}, "mean_basin_volumes_Å3": {"Zn": 8.6, "Ge": 6.0, "O": 10.6}}, "ground_state": {"method": "r²SCAN", "program": "our DFT code", "energy_above_hull_meV_per_atom": 100, "magnetic_order": "none"}, "notes_on_the_results": {"notes": ["The remaining notes are on the crystal's structure and ground state.", "Another structure of this formula, one from the Materials Project in space group R-3, lies 84 meV per atom below the crystal."]}, "run_times": {"this_property": ["Our DFT code, r²SCAN single point with Bader charges (20 atoms, 216 k-points): 51 s on 4 vCPUs (Intel Xeon)."]}}